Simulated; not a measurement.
{"film": "amorphous In–Zn oxide (In:Zn = 5:1)", "defect": "two H in an oxygen vacancy", "method": "Plane-wave PAW DFT in our DFT code, at the one k-point (¼, ¼, ¼) and at the film's own fixed lattice. r²SCAN found the structures, with the middle of a smooth cutoff at 330 eV in the searches and then at 540 eV. HSE06, DD-PBE0 and HISS are single points at those structures, at 510 eV. DD-PBE0 has 1/ε∞ = 0.244 of exact exchange, by the film's calculated ε∞, and HISS is a double range-separated hybrid. An even number of electrons was relaxed without spin, and then tested for a lower magnetic state in r²SCAN, but in the hybrids only at saddles with a narrow gap. \"HSE06, relaxed\" is no single point, but has each structure converged again in HSE06. At each charge DFT relaxed starting structures about the site, and for a full shell that stayed there a learned potential proposed more. The lowest form at the site was taken, which needn't be the lowest in the cell. Where hops were searched, it then settled, step by step, into any lower minimum that it reaches with its electrons kept, either over less than 0.2 eV or, if that minimum is no hop away, by a way no higher than its lowest hop. Values are for the settled form unless they say otherwise. At charge 0 only forms with both H on metals were searched, and others may lie lower. At +2, which was searched less widely, the pair is H₂, or one H on metal with a hydroxyl near it. A formation energy has the Fermi level at the conduction edge, counts O from ½O₂ and H from ½H₂ at rest, and has Kumagai and Oba's correction for a charge's images. A level (q/q′) is the Fermi level at which those charges tie. Levels are counted from the same method's conduction edge in the perfect cell, with its atoms at rest, so a negative one is in the gap and a positive one in the band. A hop moves an O or H by over 1.5 Å to another site, or changes what an H is bonded to. It keeps any trapped electrons at every minimum and saddle on its way, and in r²SCAN has a barrier back of at least 0.15 eV. Its barrier is r²SCAN's highest saddle over the start, with no zero-point energy or correction for images. Where it has several, those within 0.1 eV of that one were tested too, and some lower ones, as where its prefactor is large. Its rate adds the waiting time over any of them that lengthens the wait by a quarter or more in some method. An untested one may still be the slowest. A rate is along that one way, and counts no time in any minimum but the start. A hop's end may fall further. A single hop may be undone, so these aren't the activation energies of diffusion. Rates are from harmonic transition-state theory with quantum modes and no thermal expansion, times Skodje and Truhlar's tunnelling factor for a parabolic barrier. A prefactor is one saddle's rate divided by exp(−barrier/kT), so it includes the zero-point energy, which the barrier leaves out. Every method's rate has r²SCAN's prefactor, in which any other mode within 15 cm⁻¹ of zero counts as 15. A site that has no such form, as one that traps nothing, has no value. A hop is a site's lowest of its sort in r²SCAN, even where the defect would sooner ionise. A site has no value where none of that sort was converged, and may have none where its search suggests a lower one, so those that have one needn't be typical. Nor has it one in a method in which the hop is shallow, with a filled level at its start or a counted saddle over the conduction edge or within 0.3 eV of it. Two sites of a cell that give the same values, as where they lead to one form, count once. Each quantity is over the sites that have it in all the methods shown, and a method that lacks over a fifth of its sites isn't shown. Sites are grouped by the metals about the vacant site, the hydroxyl's O or the hydride, and for a level about the O that was taken out.", "film's_making": "The film is modelled by 7 cubic, periodic and stoichiometric cells of 174 atoms, with no surface and no hydrogen of their own. A learned potential cooled each from a melt, at 30 K/ps from 1,900 to 700 K, at no pressure. Most compositions were cooled more slowly, but those like this one then tend to crystallise. 1 more of this film's cells was dropped for beginning to crystallise. r²SCAN relaxed the cells to zero pressure, though a cube keeps a shear stress of about 1 GPa, and aged them: it put a vacancy (neutral, and +2) or a proton at each O, or a hydride beside each metal atom, relaxed, undid that and relaxed again, and kept any form that was over 0.04 eV lower with no O–O or metal–metal bond. A wider search can still find lower ones. A sputtered or ALD film isn't made so, and its structure may differ.", "known_errors": {"levels": "At 34 sites r²SCAN's search was repeated with twice the effort and another seed. Of their 60 forms, 49 kept their energy within 0.05 eV. Seven came out lower, by up to 0.4 eV (about 30% of r²SCAN's gap), and four higher, by up to 0.75. Forms in five compositions were relaxed again in cells eight times as large, in r²SCAN at the lower cutoff and with no new search. Some bare vacancies then gave their electrons to the band, and fell by 0.4 to 1.5 eV (30% of r²SCAN's gap or more), so the small cell can hold forms that a film wouldn't. They were all three neutral ones whose filled level lay within 0.3 eV of the conduction edge, three of 13 from there to 0.7, and seven of nine at +1 within 0.6, but none of 13 deeper forms. With electrons kept at the defect, 39 levels moved by 0.05 eV (root mean square; 4% of that gap), and 81 formation energies by 0.06, but 20 others, in which more than five atoms move over 0.5 Å, by 0.18 (15%). At the same structures, 16 r²SCAN levels differed in VASP by 0.04 eV, and 40 formation energies by 0.07 (root mean squares; 3 and 5% of the gap). From each method's conduction edge, 29 levels lay on average 0.57 eV higher in r²SCAN than in the RPA with G₀W₀'s edge, and 0.40 higher in HSE06 (19 and 14% of G₀W₀'s gap). DD-PBE0's and HISS's differed from the RPA's by 2 and 5% of it (root mean squares), though their gaps are 17% wider.", "hops": "At 34 sites r²SCAN's search was repeated with twice the effort and another seed. Of their 50 lowest barriers, 37 stayed within 0.05 eV. The rest moved by a median of 24%, and three several-fold, mostly as the defect began in another form. At the full cutoff and with opposite finite differences, 12 hops' r²SCAN prefactors moved by 0.08 of a decade (root mean square; 20%), but the harmonic approximation itself wasn't tested. Converged again in cells eight times as large, in r²SCAN at the lower cutoff, 61 barriers moved by 0.10 eV (root mean square; 12% of their mean), and most where the defect rearranges the film widely. Nine more had saddles whose filled level lay over r²SCAN's conduction edge or within 0.3 eV of it, and at least four of those ionised. Even with their electrons kept at the defect, the nine fell by 25% on average (17% in HSE06 at those structures), and two by over 75%. At the same structures, 31 r²SCAN barriers differed in VASP by 0.05 eV (root mean square; 6%). Against the RPA at the same structures, 36 barriers of defects with H were on average 12% lower in r²SCAN, and 7 to 8% in HSE06 and DD-PBE0, while HISS's scattered by 12%. For 24 of bare vacancies, the root mean square difference was 5% in HSE06 and DD-PBE0, 10% in r²SCAN and 14% in HISS."}, "lab_check": {"levels": "We found no measured thermodynamic level or formation energy of this defect in an amorphous film, so those and their trends with composition are unchecked. HSE06's gap of amorphous InGaZnO₄ is 21% under measured ones, and DD-PBE0's and HISS's are 8 to 9% over.", "hops": "We found no measured barrier or rate that is known to be this defect's, so these values are unchecked. Models of films' anneals and transistors' drift that were built on like calculations have missed their tests against measurements."}, "density_g/cm³": 6.63, "sites": "7 in 7 cells, each chosen at random, apart from its cell's others", "of_which_are_in_a_lower_form_of_their_cell,_to_which_the_defect_led,_and_needn't_be_typical": 1, "mean_gap_eV": {"r²SCAN": 0.85, "HSE06": 1.87, "DD-PBE0": 2.5, "HISS": 2.77, "HSE06, relaxed": 1.94}, "sites_that_trap_no_further_electrons_in_r²SCAN,_which_alone_searched_them": 0, "other_sites_by_their_stable_charge_at_the_conduction_edge,_before_any_hop": {"r²SCAN": {"+2": 7}, "HSE06": {"+2": 7}, "DD-PBE0": {"+2": 7}, "HISS": {"+2": 7}, "HSE06, relaxed": {"+2": 6}}, "sites_whose_lowest_way_out_found_in_r²SCAN_is_to_ionise,_by_charge": {"0": 1}, "the level (+2/0) from the conduction edge, in eV": {"sites": 6, "mean": {"r²SCAN": 1.31, "HSE06": 1.22, "DD-PBE0": 0.93, "HISS": 0.88, "HSE06, relaxed": 1.17}, "standard_deviation": {"r²SCAN": 0.19, "HSE06": 0.18, "DD-PBE0": 0.18, "HISS": 0.17, "HSE06, relaxed": 0.18}, "least": {"r²SCAN": 0.98, "HSE06": 0.92, "DD-PBE0": 0.64, "HISS": 0.65, "HSE06, relaxed": 0.88}, "most": {"r²SCAN": 1.51, "HSE06": 1.42, "DD-PBE0": 1.14, "HISS": 1.08, "HSE06, relaxed": 1.38}}, "the level (+2/0) from the conduction edge once each charge has made the most downhill of its lowest few hops, if any, in eV": {"sites": 7, "mean": {"r²SCAN": 1.22, "HSE06": 1.09, "DD-PBE0": 0.81, "HISS": 0.79}, "standard_deviation": {"r²SCAN": 0.19, "HSE06": 0.18, "DD-PBE0": 0.18, "HISS": 0.16}, "least": {"r²SCAN": 0.8, "HSE06": 0.72, "DD-PBE0": 0.44, "HISS": 0.54}, "most": {"r²SCAN": 1.36, "HSE06": 1.23, "DD-PBE0": 0.95, "HISS": 0.97}}, "the formation energy at charge +2, in eV": {"sites": 7, "mean": {"r²SCAN": 1.11, "HSE06": 1.16, "DD-PBE0": 1.72, "HISS": 2.08, "HSE06, relaxed": 1.25}, "standard_deviation": {"r²SCAN": 0.37, "HSE06": 0.36, "DD-PBE0": 0.36, "HISS": 0.38, "HSE06, relaxed": 0.36}, "least": {"r²SCAN": 0.33, "HSE06": 0.45, "DD-PBE0": 1.01, "HISS": 1.36, "HSE06, relaxed": 0.53}, "most": {"r²SCAN": 1.46, "HSE06": 1.6, "DD-PBE0": 2.16, "HISS": 2.62, "HSE06, relaxed": 1.65}}, "the formation energy at charge 0, in eV": {"sites": 6, "mean": {"r²SCAN": 3.74, "HSE06": 3.59, "DD-PBE0": 3.59, "HISS": 3.84, "HSE06, relaxed": 3.59}, "standard_deviation": {"r²SCAN": 0.46, "HSE06": 0.4, "DD-PBE0": 0.4, "HISS": 0.38, "HSE06, relaxed": 0.41}, "least": {"r²SCAN": 3.02, "HSE06": 2.95, "DD-PBE0": 2.95, "HISS": 3.19, "HSE06, relaxed": 2.95}, "most": {"r²SCAN": 4.22, "HSE06": 4.0, "DD-PBE0": 4.0, "HISS": 4.2, "HSE06, relaxed": 4.03}}, "the energy of filling the same site's vacancy from H₂, from charge +2 to 0, for each H and with electrons at the conduction edge, in eV": {"sites": 5, "mean": {"r²SCAN": 0.79, "HSE06": 0.68, "DD-PBE0": 0.39, "HISS": 0.27, "HSE06, relaxed": 0.65}, "standard_deviation": {"r²SCAN": 0.25, "HSE06": 0.24, "DD-PBE0": 0.24, "HISS": 0.24, "HSE06, relaxed": 0.25}, "least": {"r²SCAN": 0.45, "HSE06": 0.35, "DD-PBE0": 0.06, "HISS": -0.05, "HSE06, relaxed": 0.31}, "most": {"r²SCAN": 1.09, "HSE06": 0.99, "DD-PBE0": 0.7, "HISS": 0.57, "HSE06, relaxed": 0.98}}, "the energy of filling the same site's vacancy from H₂, from charge 0 to 0, for each H and with electrons at the conduction edge, in eV": {"sites": 4, "mean": {"r²SCAN": 0.01, "HSE06": 0.06, "DD-PBE0": 0.05, "HISS": -0.07, "HSE06, relaxed": 0.07}, "standard_deviation": {"r²SCAN": 0.51, "HSE06": 0.55, "DD-PBE0": 0.55, "HISS": 0.62, "HSE06, relaxed": 0.54}, "least": {"r²SCAN": -0.73, "HSE06": -0.74, "DD-PBE0": -0.75, "HISS": -0.98, "HSE06, relaxed": -0.73}, "most": {"r²SCAN": 0.4, "HSE06": 0.47, "DD-PBE0": 0.47, "HISS": 0.39, "HSE06, relaxed": 0.47}}, "the barrier of the lowest hop found at charge 0 (H moves among the metals), in eV": {"sites": 6, "mean": {"r²SCAN": 0.71, "HSE06": 0.71, "DD-PBE0": 0.71, "HISS": 0.76, "HSE06, relaxed": 0.72}, "standard_deviation": {"r²SCAN": 0.23, "HSE06": 0.22, "DD-PBE0": 0.22, "HISS": 0.24, "HSE06, relaxed": 0.22}, "least": {"r²SCAN": 0.43, "HSE06": 0.37, "DD-PBE0": 0.37, "HISS": 0.39, "HSE06, relaxed": 0.38}, "most": {"r²SCAN": 1.03, "HSE06": 0.95, "DD-PBE0": 0.96, "HISS": 1.08, "HSE06, relaxed": 0.96}}, "log10 of the rate per second of the lowest hop found at charge 0 (H moves among the metals), at 100 °C": {"sites": 6, "mean": {"r²SCAN": 3.6, "HSE06": 3.7, "DD-PBE0": 3.7, "HISS": 3.0, "HSE06, relaxed": 3.6}, "standard_deviation": {"r²SCAN": 3.3, "HSE06": 3.0, "DD-PBE0": 3.0, "HISS": 2.9, "HSE06, relaxed": 3.0}}, "log10 of the rate per second of the lowest hop found at charge 0 (H moves among the metals), at 250 °C": {"sites": 6, "mean": {"r²SCAN": 6.4, "HSE06": 6.4, "DD-PBE0": 6.4, "HISS": 5.9, "HSE06, relaxed": 6.3}, "standard_deviation": {"r²SCAN": 2.4, "HSE06": 2.1, "DD-PBE0": 2.1, "HISS": 2.0, "HSE06, relaxed": 2.1}}, "log10 of the rate per second of the lowest hop found at charge 0 (H moves among the metals), at 400 °C": {"sites": 6, "mean": {"r²SCAN": 7.9, "HSE06": 7.9, "DD-PBE0": 7.9, "HISS": 7.5, "HSE06, relaxed": 7.9}, "standard_deviation": {"r²SCAN": 1.9, "HSE06": 1.7, "DD-PBE0": 1.7, "HISS": 1.5, "HSE06, relaxed": 1.7}}, "the barrier of the lowest hop found at charge 0 (from two H on metals to one H on metal and a hydroxyl), in eV": {"sites": 4, "mean": {"HSE06": 1.08, "DD-PBE0": 1.09, "HISS": 1.3, "HSE06, relaxed": 1.1}, "standard_deviation": {"HSE06": 0.22, "DD-PBE0": 0.22, "HISS": 0.24, "HSE06, relaxed": 0.23}, "least": {"HSE06": 0.75, "DD-PBE0": 0.76, "HISS": 0.95, "HSE06, relaxed": 0.76}, "most": {"HSE06": 1.25, "DD-PBE0": 1.25, "HISS": 1.46, "HSE06, relaxed": 1.31}, "note": "In r²SCAN the hop is shallow at 1 of them, where a larger cell would probably lower its barrier."}, "log10 of the rate per second of the lowest hop found at charge 0 (from two H on metals to one H on metal and a hydroxyl), at 100 °C": {"sites": 4, "mean": {"HSE06": 0.0, "DD-PBE0": 0.0, "HISS": -2.9, "HSE06, relaxed": -0.2}, "standard_deviation": {"HSE06": 3.0, "DD-PBE0": 3.0, "HISS": 3.2, "HSE06, relaxed": 3.2}}, "log10 of the rate per second of the lowest hop found at charge 0 (from two H on metals to one H on metal and a hydroxyl), at 250 °C": {"sites": 4, "mean": {"HSE06": 3.8, "DD-PBE0": 3.8, "HISS": 1.7, "HSE06, relaxed": 3.7}, "standard_deviation": {"HSE06": 2.2, "DD-PBE0": 2.2, "HISS": 2.4, "HSE06, relaxed": 2.3}}, "log10 of the rate per second of the lowest hop found at charge 0 (from two H on metals to one H on metal and a hydroxyl), at 400 °C": {"sites": 4, "mean": {"HSE06": 6.0, "DD-PBE0": 5.9, "HISS": 4.3, "HSE06, relaxed": 5.9}, "standard_deviation": {"HSE06": 1.8, "DD-PBE0": 1.8, "HISS": 1.9, "HSE06, relaxed": 1.9}}}